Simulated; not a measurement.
{"material": "amorphous Sn₇₈Ga₁₃Zn₉ oxide", "nominal_atomic_percent": {"Ga": 4.57, "O": 64.85, "Sn": 27.42, "Zn": 3.16}, "how_its_cells_were_made": "The learned potential PET-MAD-S 1.6 cooled 6 melts of about 98 atoms (starting temperature 3100 to 3700 K) at 68 to 82 K/ps, with its pressure corrected to DFT's, to 45% of their starting temperature, and then to 300 K in a few ps. VASP, in r²SCAN+rVV10 without spin, then relaxed each glass's atoms and volume at 0 K. Springs kept the hot anions from pairing. So fast a quench leaves more disorder than a real glass has, and the composition may really crystallise or unmix.", "cell": "Number 2 of 6. One cell's values scatter about the glass's.", "atoms_in_the_cell": {"Ga": 4, "O": 63, "Sn": 27, "Zn": 3}, "structure": {"method": "A learned potential's quench, last relaxed in r²SCAN+rVV10 by our DFT code.", "cubic_cell_side_angstrom": 10.724, "positions_angstrom": {"Ga": [[1.54, 10.13, 5.68], [5.52, 5.81, 8.12], [9.71, 1.78, 1.08], [10.03, 2.02, 6.98]], "O": [[8.42, 3.14, 7.09], [9.26, 5.88, 7.74], [7.32, 5.64, 9.6], [1.29, 4.45, 3.13], [3.16, 8.4, 2.53], [7.69, 4.39, 4.28], [9.5, 6.59, 5.37], [2.33, 8.63, 6.5], [8.58, 9.0, 3.28], [6.79, 8.0, 0.84], [0.61, 9.25, 1.36], [4.78, 6.01, 1.59], [3.25, 10.66, 4.81], [7.06, 7.0, 3.72], [9.13, 8.59, 8.78], [1.01, 1.24, 6.31], [5.52, 9.09, 2.94], [5.2, 3.6, 3.01], [1.87, 5.07, 5.93], [6.25, 3.54, 0.53], [6.35, 1.67, 8.48], [7.58, 8.38, 6.42], [3.88, 1.63, 9.9], [1.74, 6.21, 1.13], [7.9, 1.94, 2.46], [0.46, 3.37, 7.72], [8.73, 2.52, 10.34], [5.15, 1.05, 3.29], [1.8, 4.64, 9.81], [6.77, 9.84, 9.13], [9.29, 7.69, 0.38], [0.81, 7.06, 8.2], [0.77, 9.82, 3.96], [3.01, 3.81, 1.25], [8.86, 0.73, 7.79], [6.13, 2.53, 5.48], [9.67, 3.7, 1.91], [3.77, 6.66, 7.49], [3.69, 2.37, 7.06], [9.99, 4.99, 10.43], [6.02, 7.51, 8.63], [6.37, 5.4, 6.6], [2.68, 0.93, 2.05], [5.63, 0.09, 6.47], [1.39, 9.51, 9.31], [7.7, 5.53, 1.78], [4.62, 4.66, 9.22], [10.32, 9.53, 6.13], [10.14, 1.12, 2.84], [4.24, 5.69, 4.24], [4.13, 9.54, 8.45], [10.33, 6.64, 2.81], [9.41, 0.1, 0.01], [10.13, 3.98, 5.1], [0.7, 2.39, 0.57], [5.06, 8.22, 5.59], [7.59, 10.61, 4.92], [6.45, 0.72, 0.41], [9.26, 1.58, 5.25], [1.73, 7.1, 4.32], [3.63, 7.34, 10.23], [4.26, 9.82, 0.72], [2.98, 2.73, 4.58]], "Sn": [[3.48, 5.38, 10.72], [3.88, 10.3, 2.85], [0.24, 5.19, 8.66], [6.76, 8.82, 4.49], [8.23, 4.92, 6.21], [8.04, 4.34, 0.18], [1.99, 3.08, 6.36], [9.57, 7.87, 6.94], [7.3, 1.37, 6.53], [4.81, 7.98, 1.25], [3.37, 7.02, 5.56], [0.73, 4.38, 1.06], [9.55, 10.42, 4.36], [4.99, 0.02, 9.86], [3.27, 4.16, 3.25], [1.3, 7.72, 2.4], [0.37, 5.63, 4.56], [6.07, 2.1, 1.85], [10.46, 9.17, 10.28], [4.49, 1.46, 5.33], [5.8, 9.02, 7.35], [6.17, 5.32, 3.19], [7.64, 7.6, 9.8], [2.61, 8.13, 8.51], [9.06, 2.95, 3.71], [7.88, 0.86, 9.59], [8.49, 7.33, 2.21]], "Zn": [[1.02, 0.21, 2.37], [4.78, 2.84, 8.66], [2.53, 1.91, 0.39]]}}, "density": {"method": "The volume that VASP's r²SCAN+rVV10 gave after the learned potential's quench.", "known_error": "It was 4% from the measured density (root mean square) in 45 oxide glasses and dense films.", "g_per_cm3": 6.31}, "thermal_conductivity": {"method": "Calculated by the harmonic theory of Allen and Feldman, in r²SCAN+rVV10 without spin, by our plane-wave PAW DFT code. That relaxed the cell's atoms again at its volume, to 0.003 eV/Å, and found its force constants by perturbation theory, at 500 eV and Γ. They were interpolated to 4×4×4 wavevectors, with the long-ranged forces of the Born charges. A mode's diffusivity sums its couplings to the others by the heat flux, and we gave that sum's delta function a Gaussian's standard deviation of 1.1 meV, which is four spacings of the lower half of the modes. The modes have Bose–Einstein statistics, and the structure is frozen at every temperature. Anharmonicity, the long free paths of sound waves, any electrons' heat and a film's interfaces are left out.", "known_error": "It usually reads low, and it failed its check on films. For about 55 bulk oxide glasses at room temperature, it gave a median 0.8 of the measured value, and 0.65 to 1.1 for eight in ten. About a quarter of those were measured as diffusivities, which we multiplied by our own heat capacities. For 19 oxide and nitride films the median was 0.8 too, but that range was 0.5 to 1.6, and it predicted the changes between one laboratory's films no better than assuming none. In–Zn and In–Ga–Zn oxides read 0.45 to 0.75, and no oxide of Hf or Zr could be checked. Other temperatures are nearly unchecked, and the cold values can be much lower still, as Si₃N₄'s was at 100 K.", "at_300_k_w_per_m_k": 0.797, "along_x_y_and_z_at_300_k_w_per_m_k": [0.892, 0.744, 0.754], "by_temperature_w_per_m_k": {"100 K": 0.429, "150 K": 0.574, "200 K": 0.675, "250 K": 0.746, "300 K": 0.797, "400 K": 0.86, "500 K": 0.895, "600 K": 0.916}}, "dielectric_response": {"method": "Perturbation theory in r²SCAN+rVV10 by our DFT code, on a shifted 2×2×2 mesh, with the ions' part from the harmonic modes at Γ. One soft mode can dominate that part in a cell.", "known_error": "These weren't themselves checked against measurements. In 356 oxide cells both constants were a median 2% above those of a method in VASP, whose static constant erred by about 25% against measured oxides. That one was 1.6 to 1.8 times too high for five of nine films with much La or Zr, and only 0.4 to 0.6 of the four highest measured constants, those of Nb₂O₅, SrTa₂O₆, LaLuO₃ and a bismuth borate.", "electronic_dielectric_constant": 4.19, "static_dielectric_constant": 14.4, "mean_born_charges_e": {"Ga": 3.21, "O": -2.06, "Sn": 4.09, "Zn": 2.15}}, "run_times": ["r²SCAN+rVV10 relaxation, perturbation theory with a field and Allen–Feldman sums in our DFT code (97 atoms): 624 s on 16 vCPUs (AMD EPYC)."]}